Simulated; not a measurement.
{"property": "binding of a point defect to a dislocation", "host": "GaP", "host_structure": "zinc-blende", "dislocation": "90° Shockley partial", "burgers_vector": "1/6⟨112⟩, 2.23 Å long", "line": "⟨110⟩", "glide_plane": "{111}", "core": "P core", "form": "glide set, with the double-period reconstruction", "defect": "Bi in place of P", "series": ["Substitutes for P, and its vacancy, at the 90° Shockley partial (P core; double period) in GaP, by defect", "Bi in place of P at the dislocations of GaP, by dislocation"], "definition": "The defect's energy in the perfect crystal less that at its best place found at the core, each over the same cell without it, so that a positive value means attraction. The defect is defined by the atoms added and removed, and may take any shape. The main value has the Fermi level at the middle of each method's own gap, and on each side the charge that HSE06 makes stable there, among those found. The cores' own bands keep their filling.", "cell": "A periodic cell of 576 atoms, 15.4 Å long along the line, has two straight dislocations of opposite sign, joined by a ribbon of intrinsic stacking fault. Each lies 19 Å from the nearest other, and the cell was strained to cancel its mean stress, except along the line. The two cores are chemically unlike, and can carry opposite charges, which shifts each one's electrostatic potential. One dislocation takes the defect.", "method": "Plane-wave PAW DFT in our DFT code, at 0 K, with no vibrations or spin–orbit coupling. Every run has a cutoff of 330 eV (the middle of its fade, and below the program's default for many elements) and Gaussian smearing of 0.01 eV. r²SCAN relaxed the structures, at its own lattice. The values in HSE06 and a dielectric-dependent r²SCAN hybrid (10.7% exact exchange, which is 1/ε∞ in r²SCAN) are single points on those. Each supercell's energy follows our DFT code's search for lower electronic states, magnetic ones included. The reference is a perfect supercell of 576 atoms with the same length along the line. Forces are under 0.02 eV/Å, at the k-point (¼, ¼, ¼). Charged cells have Kumagai and Oba's correction, with r²SCAN's static permittivity (a mean of 11.4), and the two cells are aligned by the potential at the atoms farthest from the cores. A charge counts only where our own test finds its carriers bound to the defect, and not spread through the cell or along a core. A carrier that only a hybrid's own relaxation would trap is missed.", "search": "At the core the learned potential PET-MAD made 64 relaxations, from unlike sites and from random leaps. At each charge of the main search another learned potential relaxed 44 starts. DFT relaxed 27 structures: the lowest of those and some sites picked for their strain or bonding, and at other charges its own lowest and some with a bond opened. The perfect crystal was searched likewise, with 3 in DFT.", "known_errors": "This kind of calculation missed its small check against measurements. In Si, r²SCAN binds neutral O 44% and neutral B 90% more strongly than measured, and neutral Au 53% more weakly, though measurements average over sites. A weaker check of sites, mostly against images of nitride alloys, passed with 9 of 10: in eight cases in GaN, AlN and diamond (four from one experiment) r²SCAN puts the solute on the observed side of the core, as its size alone would, and in GaN it picks the dislocation that gathers more Al, but not the one that gathers more Mg. Binding energies in other hosts, and the charge levels, are unchecked. In 15 repeats, a cell with 1.8 times the atoms changed r²SCAN's binding by 0.025 eV (3%) on average, and by up to 0.08 eV (20%) for a charged dopant in GaAs. In 5, a longer line changed it by 0.016 eV (1%) on average. In 29 random cases, two searches from different seeds, one twice as wide and neither with exchanges of atoms, gave main values within 0.05 eV in 25. For a vacancy and an interstitial in SiC they differed by 0.6 and 0.7 eV (19 and 66%). In 6 cases the energy at some charge differed by over 0.1 eV, so the other charges and the levels are less sure. On 67 bindings in 14 semiconductors, r²SCAN in VASP differed by 0.024 eV (2%) on average, and at most by 0.18 eV (43%), for Cu in InP. That leaves out five in which VASP ended in another spin state, and those in which it gave no value. In 58 tests of r²SCAN, PBEsol and RPBE on small cells, these settings gave forces within 0.5% of those at 600 eV with the default cores.", "doubts": ["Some of these results are doubtful; see the notes after them."], "charge": {"at_the_core": 0, "in_the_perfect_crystal": 0}, "binding_energy_eV": {"r²SCAN": 0.68, "HSE06": 0.65, "dielectric-dependent r²SCAN hybrid": 0.66}, "agreement": "All find attraction. They span 0.03 eV, or 5% of their mean size.", "by_charge": {"+2": {"r²SCAN at the core": "leaves holes in a band", "r²SCAN in the perfect crystal": "leaves holes in a band"}, "0": {"r²SCAN at the core": "3 Ga + 1 P at 2.61–2.70 Å, 0.0 μB", "r²SCAN in the perfect crystal": "4 Ga at 2.60–2.61 Å, 0.0 μB", "binding_eV": {"r²SCAN": 0.68, "HSE06": 0.65}}, "−1": {"r²SCAN at the core": "3 Ga + 1 P at 2.62–2.71 Å, 1.0 μB, but not stable while the clean core is neutral, so the core itself may hold these carriers", "r²SCAN in the perfect crystal": "not calculated"}, "−2": {"r²SCAN at the core": "3 Ga + 1 P at 2.61–2.69 Å, 0.0 μB, but not stable while the clean core is neutral, so the core itself may hold these carriers", "r²SCAN in the perfect crystal": "leaves electrons in a band"}, "−3": {"r²SCAN at the core": "3 Ga + 2 P at 2.62–3.23 Å, 1.0 μB, but not stable while the clean core is neutral, so the core itself may hold these carriers", "r²SCAN in the perfect crystal": "not calculated"}}, "charge_levels": {"about": "Transitions between the charges that count, in eV above the perfect crystal's valence edge, so with no shallow, hydrogen-like ones. HSE06 has only the charges that r²SCAN makes stable, or nearly so, in or near its gap, at the core or in the crystal. The core's are given only within the window in which the clean core stays neutral, as judged by the clean array's bands and by opening a bond to trap two carriers. Here it's narrowed by a deeper trap, which separate runs found by relaxing a guest's charged form without the guest.", "r²SCAN": {"crystal's_gap": 1.85, "in_the_perfect_crystal": "none found", "window": [0.45, 0.92], "at_the_core": "none found", "binding_eV_with_the_Fermi_level_at_the_window's_ends": [0.68, 0.68]}, "HSE06": {"crystal's_gap": 2.23, "in_the_perfect_crystal": "none found", "window": [0.52, 1.25], "at_the_core": "none found", "binding_eV_with_the_Fermi_level_at_the_window's_ends": [0.65, 0.65]}}, "by_place": {"about": "r²SCAN's binding at each unlike place that it relaxed, with the charge 0 there and in the perfect crystal.", "columns": ["x from the core's middle (Å)", "y", "the clean site's volume (% over the crystal's)", "nearest atoms", "binding (eV)"], "rows": [[-0.4, -0.3, -0.3, "3 Ga + 1 P at 2.61–2.70 Å", 0.68], [0.7, -0.3, -1.4, "3 Ga + 1 P at 2.61–2.68 Å", 0.61], [2.9, -0.2, 2.4, "3 Ga + 1 P at 2.63–2.72 Å", 0.56], [0.2, 3.0, 6.7, "4 Ga at 2.63–2.68 Å", 0.55], [-8.8, 9.4, 0.2, "4 Ga at 2.60–2.61 Å", 0.02, "between the dislocations"], [-2.2, -3.6, -6.4, "4 Ga at 2.56–2.58 Å", -0.63]]}, "structures_in_r²SCAN": {"about": "Of the main states. Atoms are given in Å from the guest, with z along the line, and at the core y normal to {111}. The crystal's nearest neighbours are 2.36 Å apart. A Löwdin charge depends on its basis, and suits only a comparison of the two places.", "clean_core": {"period_ang": 7.71, "in_7.71_ang_of_line": {"rings_of_3_4_5_or_7_atoms": {"5": 4, "7": 8}, "atoms_without_their_four_usual_neighbours": {"P bonded to 3 Ga and 1 P": 4}}, "shortest_and_longest_bonds_ang": {"Ga–P": [2.29, 2.49], "P–P": [2.25, 2.25]}, "least_and_greatest_bond_angle_deg": [93, 133]}, "at_the_core": {"ang_from_the_core's_middle": 0.5, "side": "level with its middle", "clean_site's_Voronoi_volume_percent_over_the_crystal's": -0.3, "clean_site's_neighbours": {"Ga": 3, "P": 1}, "electron's_potential_energy_at_the_clean_site_over_the_far_atoms'_eV": -1.02, "nearest_atoms": "3 Ga + 1 P at 2.61–2.70 Å", "ang_off_its_site": 0.17, "host_atoms_that_moved_over_0.3_bonds": 0, "Lowdin_charge_e": 0.36, "moment_added_to_the_cell_muB": 0.0, "atoms": ["Bi 0.00 0.00 0.00", "Ga 1.40 1.16 1.88", "P -2.44 -0.03 0.98", "Ga 0.45 -2.57 -0.59", "Ga -0.21 1.06 -2.47", "P 3.42 0.13 1.13", "P -2.36 0.13 -2.77", "P 0.67 3.36 1.35", "Ga -3.48 0.96 -0.87", "P -1.74 -3.22 -0.76", "Ga -2.74 -2.34 1.15", "P 1.59 -3.18 1.34", "Ga 0.63 -2.32 3.30", "P 1.22 -0.04 -3.93", "P 1.28 -0.03 3.93", "Ga -0.64 4.04 -0.64"]}, "in_the_perfect_crystal": {"nearest_atoms": "4 Ga at 2.60–2.61 Å", "ang_off_its_site": 0.0, "host_atoms_that_moved_over_0.3_bonds": 0, "Lowdin_charge_e": 0.19, "moment_added_to_the_cell_muB": 0.0, "relaxation_volume_from_the_cell's_pressure_ang3": 18.2, "atoms": ["Bi 0.00 0.00 0.00", "Ga -1.23 0.87 -2.12", "Ga -1.23 0.87 2.12", "Ga 2.46 0.87 0.00", "Ga 0.00 -2.61 0.00", "P 0.00 0.00 3.91", "P 0.00 0.00 -3.91", "P 1.13 -3.21 1.96", "P 1.13 -3.21 -1.96", "P 3.40 0.00 1.96", "P 3.40 0.00 -1.96", "P -2.27 -3.21 0.00", "P 2.27 3.21 0.00", "P -1.14 3.21 -1.96", "P -1.14 3.21 1.96", "P -3.40 0.00 1.96", "P -3.40 0.00 -1.96"]}}, "notes_on_the_results": {"doubts": ["In r²SCAN the clean cell would itself take up charge at that Fermi level, so the neutral line isn't the true reference there."]}, "run_times": ["r²SCAN relaxation of the host alone in the dipole's cell, with a search for lower electronic states, in our DFT code (576 atoms): 44 s on one H200.", "a search of a defect's sites and shapes, with the learned potential PET-MAD, 2 runs (576 atoms): 163 to 324 s each on 16 vCPUs (AMD EPYC, AMD EPYC 9755).", "r²SCAN relaxation of the defect in the dipole's cell, with a search for lower electronic states, in our DFT code, 27 runs (576 atoms): 44 to 230 s each on one H100.", "relaxations with a learned potential, and not DFT, 8 runs (576 atoms): 3 to 17 s each on one shared H100.", "r²SCAN relaxation of the host after the guest has left, in the dipole's cell, with a search for lower electronic states, in our DFT code, 4 runs (576 atoms): 45 to 70 s each on one H100.", "HSE06 single point of the defect in the dipole's cell, with a search for lower electronic states, in our DFT code, 5 runs (576 atoms): 89 to 121 s each on one H100.", "HSE06 single point of the host alone in the dipole's cell, with a search for lower electronic states, in our DFT code (576 atoms): 79 s on one H200.", "r²SCAN relaxation of carriers that the clean core traps, in the dipole's cell, with a search for lower electronic states, in our DFT code, 2 runs (576 atoms): 50 to 233 s each on one H100.", "HSE06 single point of carriers that the clean core traps, in the dipole's cell, with a search for lower electronic states, in our DFT code (576 atoms): 93 s on one H100.", "dielectric-dependent r²SCAN hybrid single point of the defect in the dipole's cell, with a search for lower electronic states, in our DFT code (576 atoms): 119 s on one H100.", "dielectric-dependent r²SCAN hybrid single point of the host alone in the dipole's cell, with a search for lower electronic states, in our DFT code (576 atoms): 105 s on one H200.", "r²SCAN relaxation of the host alone in the perfect supercell, with a search for lower electronic states, in our DFT code (576 atoms): 35 s on one H200.", "r²SCAN relaxation of the defect in the perfect supercell, with a search for lower electronic states, in our DFT code, 3 runs (576 atoms): 42 to 66 s each on one H100.", "HSE06 single point of the defect in the perfect supercell, with a search for lower electronic states, in our DFT code (576 atoms): 90 s on one H100.", "HSE06 single point of the host alone in the perfect supercell, with a search for lower electronic states, in our DFT code (576 atoms): 79 s on one H200.", "dielectric-dependent r²SCAN hybrid single point of the defect in the perfect supercell, with a search for lower electronic states, in our DFT code (576 atoms): 123 s on one H100.", "dielectric-dependent r²SCAN hybrid single point of the host alone in the perfect supercell, with a search for lower electronic states, in our DFT code (576 atoms): 112 s on one H200."]}